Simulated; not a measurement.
{"material": "amorphous Sc₀.₉Ta₀.₁O₁.₆ on InGaAs₂", "family": "amorphous insulators on silicon, germanium and other cubic channels", "design": {"channel": "InGaAs2", "host": "Sc", "guest": "Ta", "share": 0.1, "nitrogen": 0}, "what": "one periodic stack of amorphous Sc₀.₉Ta₀.₁O₁.₆ and InGaAs₂(001), with two interfaces", "formula": "Ga24In24Sc50Ta6As40O102", "method": "A stack is periodic, with two abrupt interfaces on InGaAs₂(001), and has no native oxide, interlayer, hydrogen or fixed charge. Both of the channel's faces end in Ga and In. The insulator has just enough extra anions to take the electrons of the faces' cut bonds. The channel is an unstrained, ordered cell of eight atoms, and not a random alloy. The insulator was melted and quenched between the faces by the learned potential PET-MAD, with every mass set to 25 u, under restraints that keep the channel whole, its back bonds free of anions, the anions apart and the film unpolarised. Then r²SCAN relaxed it for up to about eight steps at one k-point, with the channel's inner planes held, and lined up the two sides by the potentials at their atoms. The insulator's edges are medians over 6 cells of the glass alone, which PET-MAD quenched and r²SCAN relaxed. They are from PBE0 with 1/ε∞ of exact exchange, in one snapshot of PET-MAD's zero-point and 300 K vibrations. The channel's edges are HSE06's at r²SCAN's lattice, with the valence edge raised as spin–orbit coupling raises r²SCAN's. The code is our DFT code, but for the channel's lattice and spin–orbit shift and the glass's ε∞, which are VASP's.", "check_against_measurements": {"summary": "This method failed its check, against internal photoemission from one group on 12 channels and photoemission from seven groups on silicon. Between channels, a change in the insulator's conduction edge over the channel's valence edge was 0.68 eV off (root mean square), where 0.5 was allowed and predicting no change gives 0.70. A change of insulator was 0.69 eV off for electrons, against 0.64, and 0.87 for holes, against 0.92. Without silica, both were about twice as far off as predicting no change. Against internal photoemission, the conduction edges of insulators other than silica lay 0.5 eV too low on silicon, on average, and 0.5 eV too high on germanium. Barriers for holes were 0.7 eV too high on average, and Al₂O₃'s and HfO₂'s on silicon 0.9 to 2.3 eV too high. Nine of the alloy channels weren't compared, SiGe among them. The channel's gap, which the barrier for electrons subtracts, is unchecked, as are the density, the permittivity and the bonds.", "properties": {}}, "caveats": ["The potential feels no long-range field, and it sets where the ions near the interface end up, and so the interface's dipole. Melting eight pairs again in r²SCAN moved their mean barriers by up to 0.7 eV, and the standard errors leave that out.", "A stack has a gap if r²SCAN gives it over 0.3 eV at its one k-point. The others are averaged in, and the mean is unsound if they are the majority.", "By our own rule, a cell is partly crystallised if its cations' strongest Bragg peak is over half a perfect crystal's. Glassy ones have 0.15 to 0.4 of it, and some lie between.", "The hybrid's gaps of these glasses can miss those of real films by about 2 eV either way. Silica's is 9.9 eV against a measured 8.9 (Afanas'ev and Stesmans, 2000)."], "this_stack": {"electron_barrier_ev": 2.506, "hole_barrier_ev": 2.727, "r2scan_gap_at_one_k_point_ev": 1.417}, "mean_of_all_stacks": {"electron_barrier_ev": 2.668, "hole_barrier_ev": 2.565, "percent_with_a_gap": 100.0}, "partly_crystallised": false, "strongest_bragg_peak_of_the_cations": 0.236, "mean_atom_of_the_channel_faces": {"bonds_to_insulator_anions": 2.125, "bonds_to_insulator_cations": 0.062, "bonds_along_the_face": 0.0, "share_with_under_four_bonds": 0.0}, "largest_force_left_ev_angstrom": 0.025, "quench_ps": 14.1, "structure_from_learned_potential": {"lattice_angstrom": [[11.782, 0.0, 0.0], [0.0, 11.782, 0.0], [0.0, 0.0, 32.109]], "sites_fractional": [["Ga", 0.0099, 0.0272, 0.4589], ["In", 0.2257, 0.237, 0.4568], ["Ga", 0.9899, 0.48, 0.4645], ["In", 0.284, 0.7858, 0.4689], ["Ga", 0.5202, 0.993, 0.4606], ["In", 0.7455, 0.2817, 0.4711], ["Ga", 0.4884, 0.5057, 0.4474], ["In", 0.7105, 0.7113, 0.4531], ["As", 0.1035, 0.3706, 0.4116], ["As", 0.396, 0.1293, 0.4181], ["As", 0.1223, 0.8818, 0.4187], ["As", 0.369, 0.6403, 0.4099], ["As", 0.6201, 0.3788, 0.4114], ["As", 0.8716, 0.1393, 0.4185], ["As", 0.6144, 0.8696, 0.4092], ["As", 0.8901, 0.623, 0.4183], ["Ga", 0.9927, 0.2454, 0.3669], ["In", 0.2565, 0.0035, 0.3695], ["Ga", 0.0049, 0.7548, 0.3702], ["In", 0.2441, 0.4981, 0.3673], ["Ga", 0.5027, 0.2518, 0.3677], ["In", 0.754, 0.0044, 0.3682], ["Ga", 0.4953, 0.7482, 0.3646], ["In", 0.756, 0.5037, 0.3671], ["As", 0.1151, 0.125, 0.3211], ["As", 0.385, 0.375, 0.3211], ["As", 0.1151, 0.625, 0.3211], ["As", 0.385, 0.875, 0.3211], ["As", 0.6151, 0.125, 0.3211], ["As", 0.885, 0.375, 0.3211], ["As", 0.6151, 0.625, 0.3211], ["As", 0.885, 0.875, 0.3211], ["Ga", 0.0, 0.0, 0.2752], ["In", 0.25, 0.25, 0.2752], ["Ga", 0.0, 0.5, 0.2752], ["In", 0.25, 0.75, 0.2752], ["Ga", 0.5, 0.0, 0.2752], ["In", 0.75, 0.25, 0.2752], ["Ga", 0.5, 0.5, 0.2752], ["In", 0.75, 0.75, 0.2752], ["As", 0.1151, 0.375, 0.2293], ["As", 0.385, 0.125, 0.2293], ["As", 0.1151, 0.875, 0.2293], ["As", 0.385, 0.625, 0.2293], ["As", 0.6151, 0.375, 0.2293], ["As", 0.885, 0.125, 0.2293], ["As", 0.6151, 0.875, 0.2293], ["As", 0.885, 0.625, 0.2293], ["Ga", 0.0, 0.25, 0.1835], ["In", 0.25, 0.0, 0.1835], ["Ga", 0.0, 0.75, 0.1835], ["In", 0.25, 0.5, 0.1835], ["Ga", 0.5, 0.25, 0.1835], ["In", 0.75, 0.0, 0.1835], ["Ga", 0.5, 0.75, 0.1835], ["In", 0.75, 0.5, 0.1835], ["As", 0.1151, 0.125, 0.1376], ["As", 0.385, 0.375, 0.1376], ["As", 0.1151, 0.625, 0.1376], ["As", 0.385, 0.875, 0.1376], ["As", 0.6151, 0.125, 0.1376], ["As", 0.885, 0.375, 0.1376], ["As", 0.6151, 0.625, 0.1376], ["As", 0.885, 0.875, 0.1376], ["Ga", 0.001, 0.001, 0.0938], ["In", 0.2589, 0.2426, 0.0899], ["Ga", 0.0006, 0.4975, 0.0904], ["In", 0.2548, 0.7441, 0.089], ["Ga", 0.5036, 0.9991, 0.091], ["In", 0.753, 0.2497, 0.0891], ["Ga", 0.4953, 0.5047, 0.0902], ["In", 0.7554, 0.7462, 0.09], ["As", 0.122, 0.3725, 0.0458], ["As", 0.4032, 0.1235, 0.0417], ["As", 0.123, 0.8868, 0.0476], ["As", 0.3848, 0.6244, 0.0357], ["As", 0.6146, 0.3859, 0.0446], ["As", 0.9003, 0.1235, 0.0448], ["As", 0.6284, 0.8847, 0.0448], ["As", 0.8896, 0.6212, 0.0416], ["Ga", 0.0366, 0.2297, 0.9978], ["In", 0.25, 0.0137, 0.9981], ["Ga", 0.9986, 0.774, 0.0044], ["In", 0.2698, 0.456, 0.9924], ["Ga", 0.5091, 0.2691, 0.9942], ["In", 0.7866, 0.9863, 0.997], ["Ga", 0.5223, 0.7613, 0.9974], ["In", 0.7175, 0.5332, 0.996], ["O", 0.2218, 0.8673, 0.5298], ["O", 0.0067, 0.0557, 0.5764], ["Sc", 0.8661, 0.1423, 0.5851], ["O", 0.1643, 0.1568, 0.9732], ["O", 0.6853, 0.4149, 0.8473], ["Sc", 0.734, 0.0007, 0.8901], ["Sc", 0.0304, 0.2849, 0.6403], ["Sc", 0.0421, 0.3564, 0.9059], ["O", 0.2242, 0.6133, 0.7972], ["O", 0.6572, 0.6068, 0.785], ["Ta", 0.413, 0.2786, 0.8066], ["Sc", 0.8663, 0.7956, 0.718], ["Sc", 0.6537, 0.6611, 0.6626], ["Sc", 0.0773, 0.0142, 0.7086], ["Sc", 0.039, 0.9023, 0.5539], ["O", 0.6115, 0.601, 0.5672], ["O", 0.4627, 0.7818, 0.7805], ["Sc", 0.6268, 0.9298, 0.6949], ["O", 0.037, 0.8382, 0.715], ["Ta", 0.508, 0.1967, 0.6504], ["Sc", 0.3586, 0.8636, 0.7414], ["O", 0.6762, 0.7519, 0.7141], ["Sc", 0.9295, 0.847, 0.8236], ["O", 0.7046, 0.1814, 0.8718], ["O", 0.3772, 0.3062, 0.7405], ["O", 0.7637, 0.1755, 0.7842], ["Sc", 0.8519, 0.3876, 0.5569], ["Sc", 0.2589, 0.476, 0.7597], ["O", 0.5744, 0.6141, 0.4762], ["O", 0.9183, 0.6151, 0.8888], ["Sc", 0.2372, 0.0982, 0.6313], ["O", 0.743, 0.829, 0.9012], ["O", 0.8651, 0.2254, 0.6394], ["O", 0.7417, 0.0172, 0.5759], ["Ta", 0.0153, 0.5359, 0.687], ["O", 0.6164, 0.8311, 0.6349], ["Sc", 0.0491, 0.5939, 0.5921], ["Sc", 0.5248, 0.6967, 0.5288], ["Sc", 0.2647, 0.2395, 0.9292], ["O", 0.9646, 0.123, 0.7356], ["O", 0.2556, 0.7494, 0.7108], ["Sc", 0.5477, 0.4655, 0.6044], ["O", 0.1033, 0.1299, 0.4873], ["Sc", 0.503, 0.4072, 0.7158], ["O", 0.2442, 0.511, 0.663], ["O", 0.077, 0.441, 0.8508], ["Sc", 0.3445, 0.7248, 0.8303], ["Ta", 0.578, 0.5251, 0.8264], ["Sc", 0.785, 0.2575, 0.9307], ["O", 0.5023, 0.1469, 0.7986], ["Sc", 0.9684, 0.2943, 0.749], ["O", 0.4084, 0.4258, 0.5684], ["Sc", 0.1371, 0.7258, 0.7617], ["O", 0.1781, 0.3958, 0.9412], ["Sc", 0.7752, 0.5288, 0.7473], ["O", 0.7533, 0.4377, 0.9442], ["O", 0.696, 0.7706, 0.5177], ["O", 0.8706, 0.4044, 0.4928], ["O", 0.2113, 0.5509, 0.5761], ["O", 0.2443, 0.2996, 0.5196], ["O", 0.6448, 0.0205, 0.496], ["O", 0.0394, 0.4552, 0.6324], ["O", 0.3856, 0.0029, 0.6065], ["Sc", 0.25, 0.198, 0.7294], ["O", 0.6199, 0.6647, 0.9667], ["O", 0.9027, 0.5554, 0.5615], ["O", 0.9485, 0.2752, 0.9542], ["O", 0.8442, 0.4017, 0.7756], ["O", 0.5355, 0.2212, 0.5932], ["O", 0.7899, 0.0755, 0.9411], ["O", 0.6472, 0.6115, 0.8737], ["Sc", 0.3541, 0.6251, 0.6782], ["Sc", 0.5379, 0.1808, 0.8969], ["O", 0.7782, 0.2269, 0.54], ["Sc", 0.285, 0.4125, 0.617], ["O", 0.9958, 0.8559, 0.8825], ["O", 0.6068, 0.2339, 0.951], ["O", 0.8168, 0.8083, 0.7759], ["Sc", 0.7589, 0.3491, 0.6636], ["O", 0.4963, 0.854, 0.95], ["Sc", 0.1545, 0.8304, 0.9086], ["O", 0.2768, 0.909, 0.9456], ["O", 0.1276, 0.1746, 0.6792], ["O", 0.4375, 0.1052, 0.5291], ["O", 0.5851, 0.2722, 0.5058], ["O", 0.8716, 0.3478, 0.883], ["O", 0.307, 0.7514, 0.6308], ["Sc", 0.2681, 0.7264, 0.5692], ["O", 0.8719, 0.8397, 0.9788], ["O", 0.2674, 0.1723, 0.8004], ["O", 0.1904, 0.2636, 0.6075], ["O", 0.4362, 0.2855, 0.8645], ["O", 0.5861, 0.0617, 0.6585], ["O", 0.6779, 0.4908, 0.6982], ["O", 0.7201, 0.4123, 0.6079], ["Sc", 0.5968, 0.7464, 0.9089], ["O", 0.1036, 0.7624, 0.5865], ["O", 0.0148, 0.7085, 0.805], ["O", 0.614, 0.2756, 0.6857], ["O", 0.4549, 0.8033, 0.8744], ["Sc", 0.7782, 0.9235, 0.5228], ["O", 0.2279, 0.0229, 0.7403], ["O", 0.6274, 0.9542, 0.7573], ["O", 0.4374, 0.5809, 0.8384], ["O", 0.9271, 0.3899, 0.6944], ["O", 0.3886, 0.1044, 0.9213], ["Sc", 0.6498, 0.0697, 0.8024], ["O", 0.8072, 0.9169, 0.678], ["Sc", 0.9123, 0.0854, 0.7932], ["O", 0.1484, 0.2376, 0.8825], ["O", 0.786, 0.6971, 0.6267], ["O", 0.2882, 0.3905, 0.8118], ["Sc", 0.1504, 0.7949, 0.6594], ["O", 0.5576, 0.0077, 0.8835], ["O", 0.3933, 0.4226, 0.4814], ["Sc", 0.4279, 0.2989, 0.5256], ["Sc", 0.0869, 0.6075, 0.8483], ["Sc", 0.9028, 0.7645, 0.9206], ["Sc", 0.778, 0.6674, 0.5666], ["O", 0.8712, 0.8294, 0.5675], ["Sc", 0.145, 0.2994, 0.8235], ["Sc", 0.1212, 0.196, 0.5483], ["O", 0.1511, 0.9597, 0.6525], ["Ta", 0.3531, 0.9772, 0.5472], ["Sc", 0.4485, 0.8587, 0.6297], ["O", 0.1113, 0.5268, 0.4948], ["O", 0.1358, 0.3265, 0.7529], ["O", 0.4586, 0.8768, 0.6919], ["Sc", 0.775, 0.8767, 0.62], ["O", 0.9391, 0.9419, 0.5006], ["O", 0.2081, 0.7055, 0.8746], ["O", 0.0346, 0.6635, 0.6522], ["O", 0.0624, 0.7472, 0.9524], ["O", 0.9819, 0.2858, 0.5727], ["O", 0.3597, 0.1591, 0.6707], ["Sc", 0.6205, 0.1393, 0.5436], ["O", 0.1123, 0.5572, 0.731], ["O", 0.3455, 0.656, 0.5161], ["O", 0.43, 0.8243, 0.5643], ["O", 0.504, 0.599, 0.6446], ["O", 0.5268, 0.3976, 0.7882], ["Ta", 0.4048, 0.9407, 0.9058], ["O", 0.8024, 0.9865, 0.8318], ["O", 0.0388, 0.9704, 0.8035], ["O", 0.9753, 0.234, 0.8107], ["O", 0.4451, 0.3729, 0.65], ["Sc", 0.7997, 0.2984, 0.8278], ["Sc", 0.6348, 0.7856, 0.7731], ["Sc", 0.2616, 0.4946, 0.5174], ["O", 0.245, 0.841, 0.7906], ["Sc", 0.7871, 0.5047, 0.89], ["O", 0.2243, 0.0658, 0.564], ["O", 0.4009, 0.5362, 0.7285], ["O", 0.2792, 0.9469, 0.866], ["Sc", 0.2073, 0.0007, 0.8092], ["O", 0.8887, 0.6165, 0.7121], ["O", 0.4092, 0.9094, 0.4886], ["O", 0.3803, 0.3268, 0.9694]]}, "structure_after_r2scan": {"lattice_angstrom": [[11.782, 0.0, 0.0], [0.0, 11.782, 0.0], [0.0, 0.0, 32.109]], "sites_fractional": [["Ga", 0.0022, 0.0201, 0.4581], ["In", 0.2186, 0.227, 0.4569], ["Ga", 0.979, 0.4683, 0.4703], ["In", 0.2787, 0.7824, 0.4694], ["Ga", 0.5133, 0.9853, 0.463], ["In", 0.734, 0.2681, 0.471], ["Ga", 0.4817, 0.4997, 0.4476], ["In", 0.7016, 0.7034, 0.4536], ["As", 0.0995, 0.3708, 0.4146], ["As", 0.3917, 0.1239, 0.4193], ["As", 0.1182, 0.8765, 0.4191], ["As", 0.3656, 0.6385, 0.4101], ["As", 0.615, 0.3734, 0.4118], ["As", 0.8669, 0.1358, 0.4181], ["As", 0.6101, 0.8656, 0.4099], ["As", 0.8875, 0.6182, 0.4216], ["Ga", 0.9905, 0.2454, 0.3678], ["In", 0.2533, 0.9998, 0.3698], ["Ga", 0.0015, 0.7503, 0.3705], ["In", 0.2412, 0.4955, 0.3679], ["Ga", 0.4994, 0.2483, 0.3678], ["In", 0.75, 0.9998, 0.3685], ["Ga", 0.4929, 0.7457, 0.3647], ["In", 0.7539, 0.5006, 0.3683], ["As", 0.1151, 0.125, 0.3211], ["As", 0.385, 0.375, 0.3211], ["As", 0.1151, 0.625, 0.3211], ["As", 0.385, 0.875, 0.3211], ["As", 0.6151, 0.125, 0.3211], ["As", 0.885, 0.375, 0.3211], ["As", 0.6151, 0.625, 0.3211], ["As", 0.885, 0.875, 0.3211], ["Ga", 0.0, 0.0, 0.2752], ["In", 0.25, 0.25, 0.2752], ["Ga", 0.0, 0.5, 0.2752], ["In", 0.25, 0.75, 0.2752], ["Ga", 0.5, 0.0, 0.2752], ["In", 0.75, 0.25, 0.2752], ["Ga", 0.5, 0.5, 0.2752], ["In", 0.75, 0.75, 0.2752], ["As", 0.1151, 0.375, 0.2293], ["As", 0.385, 0.125, 0.2293], ["As", 0.1151, 0.875, 0.2293], ["As", 0.385, 0.625, 0.2293], ["As", 0.6151, 0.375, 0.2293], ["As", 0.885, 0.125, 0.2293], ["As", 0.6151, 0.875, 0.2293], ["As", 0.885, 0.625, 0.2293], ["Ga", 0.0, 0.25, 0.1835], ["In", 0.25, 0.0, 0.1835], ["Ga", 0.0, 0.75, 0.1835], ["In", 0.25, 0.5, 0.1835], ["Ga", 0.5, 0.25, 0.1835], ["In", 0.75, 0.0, 0.1835], ["Ga", 0.5, 0.75, 0.1835], ["In", 0.75, 0.5, 0.1835], ["As", 0.1151, 0.125, 0.1376], ["As", 0.385, 0.375, 0.1376], ["As", 0.1151, 0.625, 0.1376], ["As", 0.385, 0.875, 0.1376], ["As", 0.6151, 0.125, 0.1376], ["As", 0.885, 0.375, 0.1376], ["As", 0.6151, 0.625, 0.1376], ["As", 0.885, 0.875, 0.1376], ["Ga", 0.0016, 0.0004, 0.0936], ["In", 0.2588, 0.2434, 0.0894], ["Ga", 0.0015, 0.4962, 0.0904], ["In", 0.2555, 0.7439, 0.0888], ["Ga", 0.5032, 0.999, 0.0909], ["In", 0.7533, 0.2497, 0.0891], ["Ga", 0.4954, 0.5033, 0.0895], ["In", 0.7559, 0.7454, 0.0901], ["As", 0.1197, 0.3708, 0.0455], ["As", 0.4047, 0.125, 0.0415], ["As", 0.1253, 0.8886, 0.048], ["As", 0.3838, 0.6217, 0.0356], ["As", 0.6142, 0.3823, 0.0441], ["As", 0.9013, 0.1246, 0.0453], ["As", 0.6269, 0.8827, 0.0454], ["As", 0.8904, 0.6196, 0.042], ["Ga", 0.0383, 0.2262, 0.9966], ["In", 0.2498, 0.0185, 0.998], ["Ga", 0.9996, 0.7745, 0.006], ["In", 0.267, 0.4543, 0.9922], ["Ga", 0.5091, 0.2677, 0.9916], ["In", 0.7855, 0.9843, 0.9993], ["Ga", 0.5216, 0.7576, 0.9985], ["In", 0.7173, 0.532, 0.9969], ["O", 0.2163, 0.8686, 0.5309], ["O", 0.999, 0.0431, 0.5745], ["Sc", 0.8596, 0.1327, 0.5859], ["O", 0.1669, 0.1589, 0.972], ["O", 0.6771, 0.4099, 0.8502], ["Sc", 0.7345, 0.9994, 0.8927], ["Sc", 0.0166, 0.2876, 0.6391], ["Sc", 0.0387, 0.3545, 0.9074], ["O", 0.2185, 0.6125, 0.8006], ["O", 0.656, 0.5995, 0.7848], ["Ta", 0.4003, 0.2721, 0.8117], ["Sc", 0.8641, 0.7882, 0.7166], ["Sc", 0.6429, 0.6554, 0.6642], ["Sc", 0.0673, 0.017, 0.7092], ["Sc", 0.0206, 0.8854, 0.5499], ["O", 0.5887, 0.6034, 0.5682], ["O", 0.4637, 0.7637, 0.7826], ["Sc", 0.6181, 0.9294, 0.6955], ["O", 0.0358, 0.8359, 0.7186], ["Ta", 0.4959, 0.201, 0.6518], ["Sc", 0.364, 0.8446, 0.7446], ["O", 0.6732, 0.7486, 0.7145], ["Sc", 0.9235, 0.8457, 0.8251], ["O", 0.7119, 0.1762, 0.8735], ["O", 0.3927, 0.2739, 0.7451], ["O", 0.757, 0.1709, 0.7862], ["Sc", 0.8346, 0.3746, 0.5576], ["Sc", 0.2393, 0.4783, 0.7629], ["O", 0.5669, 0.6063, 0.477], ["O", 0.9205, 0.6112, 0.8921], ["Sc", 0.2261, 0.0921, 0.6315], ["O", 0.744, 0.8275, 0.9039], ["O", 0.8511, 0.2292, 0.6382], ["O", 0.732, 0.0091, 0.5769], ["Ta", 0.0293, 0.536, 0.6802], ["O", 0.6056, 0.8319, 0.6374], ["Sc", 0.0392, 0.5664, 0.5734], ["Sc", 0.5096, 0.6989, 0.527], ["Sc", 0.2732, 0.2468, 0.9246], ["O", 0.9541, 0.1228, 0.7365], ["O", 0.2576, 0.7349, 0.714], ["Sc", 0.5297, 0.4675, 0.6037], ["O", 0.0953, 0.121, 0.4872], ["Sc", 0.501, 0.397, 0.7262], ["O", 0.2043, 0.4907, 0.6656], ["O", 0.0737, 0.439, 0.8513], ["Sc", 0.3414, 0.7179, 0.8337], ["Ta", 0.5775, 0.5246, 0.8284], ["Sc", 0.7795, 0.2538, 0.9305], ["O", 0.5143, 0.1561, 0.8202], ["Sc", 0.9664, 0.2947, 0.7475], ["O", 0.3961, 0.4143, 0.5662], ["Sc", 0.1294, 0.7223, 0.7645], ["O", 0.1791, 0.3974, 0.9398], ["Sc", 0.7822, 0.5337, 0.7461], ["O", 0.7515, 0.4355, 0.9453], ["O", 0.6809, 0.7673, 0.5177], ["O", 0.8587, 0.386, 0.4935], ["O", 0.2148, 0.5376, 0.5783], ["O", 0.2368, 0.29, 0.5192], ["O", 0.6396, 0.0166, 0.4967], ["O", 0.0158, 0.4562, 0.6239], ["O", 0.3734, 0.9855, 0.6096], ["Sc", 0.2462, 0.1944, 0.7284], ["O", 0.6192, 0.6624, 0.9676], ["O", 0.8728, 0.5437, 0.5565], ["O", 0.946, 0.2738, 0.9546], ["O", 0.8396, 0.3986, 0.7737], ["O", 0.523, 0.2113, 0.5945], ["O", 0.7876, 0.0746, 0.9441], ["O", 0.6511, 0.6137, 0.8733], ["Sc", 0.3327, 0.6027, 0.6782], ["Sc", 0.533, 0.1758, 0.8913], ["O", 0.7664, 0.2158, 0.5423], ["Sc", 0.2712, 0.3989, 0.6162], ["O", 0.9927, 0.8532, 0.8835], ["O", 0.6011, 0.2337, 0.9471], ["O", 0.815, 0.7982, 0.7754], ["Sc", 0.7481, 0.3551, 0.6631], ["O", 0.4945, 0.8507, 0.9515], ["Sc", 0.1528, 0.832, 0.9095], ["O", 0.2762, 0.9066, 0.9475], ["O", 0.1178, 0.1717, 0.6796], ["O", 0.4333, 0.0911, 0.5294], ["O", 0.5781, 0.2616, 0.5066], ["O", 0.8689, 0.3486, 0.8829], ["O", 0.2859, 0.7371, 0.6323], ["Sc", 0.2528, 0.7144, 0.5694], ["O", 0.8717, 0.8391, 0.9813], ["O", 0.2683, 0.1665, 0.8052], ["O", 0.1763, 0.2583, 0.6073], ["O", 0.403, 0.2831, 0.8719], ["O", 0.5764, 0.071, 0.6646], ["O", 0.6784, 0.4947, 0.6988], ["O", 0.6986, 0.4119, 0.6082], ["Sc", 0.5964, 0.746, 0.9099], ["O", 0.0824, 0.7296, 0.5675], ["O", 0.0105, 0.7066, 0.8084], ["O", 0.6006, 0.2879, 0.6858], ["O", 0.4532, 0.8, 0.8757], ["Sc", 0.767, 0.9171, 0.5225], ["O", 0.2124, 0.029, 0.7426], ["O", 0.6155, 0.9486, 0.7597], ["O", 0.4365, 0.5753, 0.8426], ["O", 0.9404, 0.3865, 0.692], ["O", 0.3908, 0.0994, 0.9218], ["Sc", 0.6492, 0.0613, 0.8056], ["O", 0.8025, 0.9115, 0.6774], ["Sc", 0.9077, 0.0856, 0.7943], ["O", 0.1419, 0.2357, 0.8832], ["O", 0.7695, 0.6911, 0.6262], ["O", 0.2832, 0.3877, 0.8126], ["Sc", 0.1477, 0.7935, 0.6675], ["O", 0.5609, 0.9998, 0.8861], ["O", 0.3862, 0.4141, 0.4809], ["Sc", 0.4203, 0.2858, 0.5244], ["Sc", 0.0801, 0.6065, 0.8523], ["Sc", 0.9024, 0.7628, 0.9231], ["Sc", 0.7585, 0.6608, 0.5659], ["O", 0.8578, 0.8218, 0.5665], ["Sc", 0.1364, 0.2964, 0.825], ["Sc", 0.1102, 0.1856, 0.548], ["O", 0.141, 0.9555, 0.6539], ["Ta", 0.3457, 0.9671, 0.5501], ["Sc", 0.4352, 0.8377, 0.6321], ["O", 0.0844, 0.5064, 0.5111], ["O", 0.136, 0.3216, 0.7542], ["O", 0.4509, 0.8759, 0.6933], ["Sc", 0.7644, 0.8688, 0.6201], ["O", 0.9271, 0.9318, 0.4982], ["O", 0.2055, 0.7032, 0.8771], ["O", 0.0421, 0.6691, 0.6493], ["O", 0.062, 0.7491, 0.9539], ["O", 0.9706, 0.2742, 0.5717], ["O", 0.3469, 0.1598, 0.6703], ["Sc", 0.6124, 0.1288, 0.546], ["O", 0.1043, 0.5625, 0.732], ["O", 0.3297, 0.6482, 0.5153], ["O", 0.4169, 0.8105, 0.5672], ["O", 0.4859, 0.6026, 0.6469], ["O", 0.518, 0.3951, 0.7918], ["Ta", 0.4031, 0.9371, 0.9078], ["O", 0.7972, 0.9799, 0.832], ["O", 0.0329, 0.9686, 0.8053], ["O", 0.9699, 0.2347, 0.8107], ["O", 0.4244, 0.3741, 0.6475], ["Sc", 0.7954, 0.2976, 0.8281], ["Sc", 0.637, 0.7786, 0.7736], ["Sc", 0.2604, 0.4803, 0.5197], ["O", 0.2454, 0.8386, 0.7917], ["Sc", 0.7865, 0.5021, 0.8914], ["O", 0.2245, 0.0677, 0.5657], ["O", 0.3811, 0.5152, 0.7285], ["O", 0.2752, 0.9422, 0.8678], ["Sc", 0.2017, 0.9954, 0.8101], ["O", 0.894, 0.6141, 0.7085], ["O", 0.4141, 0.8895, 0.492], ["O", 0.3784, 0.3281, 0.9701]]}, "definitions": "The barrier for holes is the channel's valence edge less the insulator's, and that for electrons is the insulator's conduction edge less the channel's. By our own rule, the glass's valence edge passes over one filled level for every 20 anions, which in oxides usually puts it 0.2 to 0.7 eV under the highest, and with nitrogen can put it further. Its conduction edge passes over up to as many empty levels that are spread over fewer than ten atoms.", "run_times": ["r²SCAN and HSE06 on the channel's crystal in our DFT code (8 atoms): 279 s on 16 vCPUs (AMD EPYC).", "melt, quench and vibrations of the glass with PET-MAD, 6 runs (104 atoms): 927 to 2,133 s each on 4 vCPUs (AMD EPYC, Intel Xeon).", "r²SCAN relaxation of the glass in our DFT code, 6 runs (104 atoms): 109 to 692 s each on 16 vCPUs (AMD EPYC, Intel Xeon).", "levels of the glass in our DFT code, once with HSE06 and twice with dielectric-dependent PBE0, 6 runs (104 atoms): 247 to 506 s each on 16 vCPUs (AMD EPYC, Intel Xeon).", "melt and quench of the insulator on the channel with PET-MAD, 10 runs (246 atoms): 811 to 1,333 s each on 16 vCPUs (AMD EPYC, Intel Xeon).", "r²SCAN relaxation of the stack in our DFT code, 10 runs (246 atoms): 301 to 502 s each on 16 vCPUs (AMD EPYC)."]}